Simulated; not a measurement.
{"formula": "MgZn2O3", "space_group": "Cc", "property": "band gap's change with temperature", "method": {"name": "the non-adiabatic theory of Allen, Heine and Cardona, with r²SCAN's electrons and harmonic phonons from displaced atoms in a supercell, and a learned potential's thermal expansion", "program": "VASP 6.6.1, with our DFT code for the Born charges, the electronic permittivity and the expansion's effect on the gap; UPET 0.3.1 for the learned potentials; phonopy 4.13.0 to test the phonons; and our own scripts for the force constants, the longest polar waves, Fröhlich's estimate and the expansion", "known_error": "In our tests on tetrahedral group IV, III–V and II–VI semiconductors, 12 slopes near 300 K were typically 12% off measurement, mostly too gentle, and 15 zero-point shifts 40% off (most against the values in Miglio et al., arXiv:2011.12765), mostly too large in size, but other crystals may err far more: in LiH the method missed nearly all of the gap's measured fall from 0 to 300 K."}, "notes": ["Each shift, and each change of the cell, is from the static crystal, whose atoms are at rest. A band edge's shift is positive upward in energy. The edges' wave vectors are the ground state's, and a real or warm crystal may order its valleys otherwise. Excitons, spin–orbit coupling and the phonons' anharmonicity are left out.", "The thermal expansion is by the quasi-harmonic approximation to first order, in the learned potential PET-OMAD, on a structure that the potential relaxed and DFT didn't. Its strains are put on the cell that is given, and DFT gives their effect on the gap.", "Such potentials' expansions are typically 10 to 20% off measurement, and sometimes far more, and they often err on which axis expands more.", "The phonons were calculated in one supercell, of 96 atoms and with one wave vector for its electrons, and interpolated to a mesh of 14×14×14, with a correction for longer polar waves.", "A broadening of the levels by 20 meV leaves the polar phonons' part of the slope unsure by about 20%, and usually too steep.", "The interpolation has the atoms' dipoles but not their quadrupoles, which overstates the piezoelectric coupling to sound, and can steepen the gap's fall by a few hundredths of a meV/K.", "Fröhlich's binding, αħω, is what the field of the polar phonons alone would give a carrier at its band edge, and is only for comparison. Its mass is the square of the mean of √m over directions and over the edge's bands, a polar phonon's energy from the edge.", "The gap at 300 K is the ground state's gap plus the shift, so it has that gap's error.", "The remaining notes are on the crystal's structure and ground state.", "The gap of an oxide of Zn, Cd, In or tetravalent Sn in r²SCAN is often half the real one."], "values": {"slope_at_300_K_meV_per_K": -0.49, "zero_point_shift_meV": -321, "shift_at_300_K_meV": -400, "change_from_0_to_300_K_meV": -79, "band_gap_at_300_K_in_r²SCAN_eV": 1.63, "by_vibrations_at_a_fixed_lattice": {"slope_at_300_K_meV_per_K": -0.47, "zero_point_shift_meV": -302, "shift_at_300_K_meV": -379}, "by_thermal_expansion": {"slope_at_300_K_meV_per_K": -0.03, "zero_point_shift_meV": -19, "shift_at_300_K_meV": -20}, "valence_edge_at_a_fixed_lattice": {"at": "Γ", "slope_at_300_K_meV_per_K": 0.27, "zero_point_shift_meV": 199, "shift_at_300_K_meV": 245}, "conduction_edge_at_a_fixed_lattice": {"at": "Γ", "slope_at_300_K_meV_per_K": -0.19, "zero_point_shift_meV": -103, "shift_at_300_K_meV": -134}, "frohlich_coupling": {"hole": 3.2, "electron": 0.96}, "frohlich_binding_meV": {"hole": 236, "electron": 72}, "frohlich_mass_m_e": {"hole": 2.9, "electron": 0.27}, "mean_electronic_permittivity": 3.7, "mean_static_permittivity": 7.4, "mean_polar_phonon_meV": 75, "mean_phonon_meV": 44, "rms_displacement_along_one_axis_pm": {"O": {"0 K": 5.4, "300 K": 8.1}, "Mg": {"0 K": 5.0, "300 K": 8.0}, "Zn": {"0 K": 4.2, "300 K": 8.4}}, "volume_change_in_a_learned_potential_percent": {"0 K": 0.78, "300 K": 0.87}, "axes_change_at_300_K_in_a_learned_potential_percent": {"a": 0.3, "b": 0.27, "c": 0.32}}, "measured": ["Measured on MgZn2O3 (alloy, P63mc): band gap 3.99 eV (film, optical transmission)."], "structure": {"cell": {"a": 5.576, "b": 9.65, "c": 5.587, "beta": 109.62}, "sites": [["Mg", "4a", 0, 0.0844, 0], ["Zn", "4a", 0.0005, 0.2495, 0.5022], ["Zn", "4a", 0.0031, 0.4174, 0.0023], ["O", "4a", 0.3742, 0.0837, 0.1265], ["O", "4a", 0.377, 0.25, 0.6264], ["O", "4a", 0.3783, 0.4184, 0.1275]], "relaxed_in": "r²SCAN", "starting_structure": "a calculated one from the Alexandria database"}, "ground_state": {"method": "r²SCAN", "program": "our DFT code", "energy_above_hull_meV_per_atom": 47, "band_gap_eV": 2.03, "magnetic_order": "none"}, "notes_on_the_results": {"notes": ["A second learned potential, PET-MAD, gives its own expansion, likewise of a structure that it relaxed, which moves the gap by −19 meV at 0 K and −23 meV at 300 K, with a slope of −0.033 meV/K.", "Halving that mesh moves the shifts at 0 and 300 K by 22 and 10 meV, and the slope by 0.05 meV/K.", "In VASP's runs for the vibrations, the gap between the wave vectors of the ground state's edges is 2.04 eV before any shift."]}, "run_times": {"this_property": ["Our DFT code, r²SCAN single point, 7 runs (12 atoms): from 17 s (96 k-points) to 36 s (256 k-points) on 4 vCPUs (Intel Xeon), summing to 3.7 min.", "Our DFT code, r²SCAN single point (12 atoms, 256 k-points): 24 s on 16 vCPUs (AMD EPYC).", "Our DFT code, r²SCAN DFPT permittivity and Born charges with their ground state (12 atoms, 96 k-points, further k-points of its own for the field's response): 36 s on 16 vCPUs (AMD EPYC).", "The learned potential PET-OMAD, relaxation, and quasi-harmonic phonons in supercells (12-atom unit cell): 2.0 min on 4 vCPUs (AMD EPYC).", "Our DFT code, r²SCAN single point with band energies, 7 runs (12 atoms, 4×4×4 k-mesh, bands at 80 k-points): 18 to 29 s each on 4 vCPUs (Intel Xeon), summing to 2.8 min.", "The learned potential PET-MAD, relaxation, and quasi-harmonic phonons in supercells (12-atom unit cell): 2.9 min on 4 vCPUs (AMD EPYC)."]}}